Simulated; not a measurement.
{"material": "CaZrO₃/Ba₀.₅Sr₀.₅Sn₀.₇₅Ge₀.₂₅O₃ on CaZrO₃(001)", "family": "junctions of perovskite oxides", "design": {"substrate": "CaZrO3", "face": "001", "first": "CaZrO3", "second": "Ba0.5Sr0.5Sn0.75Ge0.25O3"}, "junction": "CaZrO₃/Ba₀.₅Sr₀.₅Sn₀.₇₅Ge₀.₂₅O₃ on CaZrO₃(001)", "structure": "perovskite", "substrate": "CaZrO₃", "face": "(001)", "method": {"program": "dft", "version": "0.2.0 for most permittivities and relaxations of superlattices", "settings": "PAW at 520 eV. Each layer is relaxed in r²SCAN as a strained bulk crystal. Its band edges are those of a dielectric-dependent hybrid, which is PBE0 with its share of exact exchange set once to the inverse of the layer's electronic permittivity in r²SCAN. r²SCAN adds the shifts from a finer k-mesh and from spin–orbit coupling. The potentials at the atoms of an r²SCAN superlattice line up the two layers, whose middles are held while the interfaces relax, and the barriers are the mean of its two interfaces'."}, "check_against_measurements": {"summary": "The barrier for holes was compared with five measured junctions (Schafranek et al., 2011; Treske et al., 2015; Baniecki et al., 2017; Kim et al., 2019; Hoffmann et al., 2026), which are too few for a verdict. Two of the five are photoemission values that their authors think 0.3 and 0.4 eV too small, and two more junctions were left out since laboratories disagree. Its mean error was 0.58 eV in a value, more than the measured values' mean size of 0.34 eV, and 0.43 eV in a change between two junctions, which beats predicting no change (0.73 eV) only through one of the five. Two barriers calculated as 1.1 eV were measured as 0.16 and 0.30 eV, and one calculated as −0.54 eV as 0.15 eV. HSE06, which hadn't been chosen beforehand, did better on the same five, with 0.37 eV in a value and 0.16 eV in a change. The barrier for electrons did worse than predicting no change, with a mean error of 1.2 eV on six junctions, whose values were derived from valence offsets and gaps, or from tunnelling fits that their authors call underestimates (Kim et al., 2017 and 2019; Cho et al., 2021). Alloys and the gaps are unchecked.", "properties": {"barrier for holes": {"bar": "missed, with too few cases, an error in a change of 0.43 eV, against a bar of 0.35 and 0.73 for predicting no change, and an error in a value of 0.58 eV, against a bar of 0.17", "least_change_taken_as_resolved": "0.75 eV"}}, "failed": {"barrier for electrons": "an error in a change of 0.83 eV, against a bar of 0.13 and 0.27 for predicting no change"}}, "warnings": "An alloy is one small ordered cell, the interfaces are undoped, and the atoms don't vibrate. Whether a layer could be grown, or would relax its strain, separate or take another structure, is untested. Each bulk layer keeps a centre of inversion, so a ferroelectric is calculated unpolarised. The superlattice's free planes can polarise. In five junctions with a titanate, barring their moves in the plane changed the r²SCAN line-up by up to 0.05 eV. Relaxed in the DFT code's r²SCAN, eleven alloys' lattice constants lay from 0.1% below to 0.8% above the interpolated ones, so an alloy's strains can be out by that much. Two B cations in equal amounts are in rock-salt order, whose gap may be far from a random alloy's. The layers share an AO plane at one interface and a BO₂ plane at the other, and the barriers are the mean of the two. Those planes leave no charge even where the cations' valences differ, so any electron gas is left out.", "definitions": "The barrier for electrons is the second layer's conduction edge less the first's, and that for holes is the first's valence edge less the second's. Of the four methods, the last is the result, and the only one that the check against measurements speaks of. The substrate only sets the lattice in the plane. Strain is positive under tension, against a lattice that in an alloy is interpolated linearly between calculated ones.", "barriers_from_the_first_layer_into_the_second_eV": {"r²SCAN": {"electrons": -2.683, "holes": -0.066}, "HSE06": {"electrons": -2.903, "holes": 0.038}, "dielectric-dependent hybrid": {"electrons": -2.939, "holes": 0.044}, "that hybrid with spin–orbit coupling": {"electrons": -2.933, "holes": 0.054}}, "calculated_alignment": "between straddling and staggered, as one barrier is under 0.1 eV", "layers": [{"material": "CaZrO₃", "is_an_ordered_model_of_an_alloy": false, "strains_along_the_cell_vectors_in_the_plane_percent": [0.0, 0.0], "principal_strains_in_the_plane_percent": [-0.0, -0.0], "strain_along_the_growth_percent": -0.02, "mean_bonds_A": {"Zr–O": 2.099}, "mean_B_O_B_angles_degrees": {"in the plane": 146.1, "across the plane": 144.3}, "electronic_permittivity_r2scan": 4.26, "share_of_exact_exchange": 0.235, "orbitals_of_the_edges_r2scan": {"valence": {"O 2p": 0.99, "Zr 4p": 0.01}, "conduction": {"O 2p": 0.031, "Zr 4d": 0.968}}, "gap_eV": {"r²SCAN": 4.497, "HSE06": 5.56, "dielectric-dependent hybrid": 6.168, "that hybrid with spin–orbit coupling": 6.155}, "structure_before_relaxing_A": {"symbols": ["O", "O", "O", "O", "O", "O", "O", "O", "O", "O", "O", "O", "Zr", "Zr", "Zr", "Zr", "Ca", "Ca", "Ca", "Ca"], "cell": [[5.671, 0.0, 0.0], [0.0, 5.671, 0.0], [0.0, 0.0, 8.02]], "positions": [[1.275975, 1.559525, -0.2005], [4.111475, 1.275975, 0.2005], [1.559525, 4.395025, -0.2005], [4.395025, 4.111475, 0.2005], [0.28355, 0.0, 2.005], [2.55195, 2.8355, 2.005], [1.275975, 1.559525, 4.2105], [4.111475, 1.275975, 3.8095], [1.559525, 4.395025, 4.2105], [4.395025, 4.111475, 3.8095], [-0.28355, 0.0, 6.015], [3.11905, 2.8355, 6.015], [0.0, 0.0, 0.0], [2.8355, 2.8355, 0.0], [0.0, 0.0, 4.01], [2.8355, 2.8355, 4.01], [2.8355, 0.0, 2.005], [0.0, 2.8355, 2.005], [2.8355, 0.0, 6.015], [0.0, 2.8355, 6.015]]}, "structure_after_relaxing_A": {"symbols": ["O", "O", "O", "O", "O", "O", "O", "O", "O", "O", "O", "O", "Zr", "Zr", "Zr", "Zr", "Ca", "Ca", "Ca", "Ca"], "cell": [[5.671, 0.0, 0.0], [0.0, 5.671, 0.0], [0.0, 0.0, 8.018091]], "positions": [[1.128148, 1.7058, 7.564826], [3.963648, 1.1297, 0.453265], [1.707352, 4.5413, 7.564826], [4.542852, 3.9652, 0.453265], [0.603674, 0.229431, 2.004523], [2.231826, 3.064931, 2.004523], [1.128148, 1.7058, 4.46231], [3.963648, 1.1297, 3.555781], [1.707352, 4.5413, 4.46231], [4.542852, 3.9652, 3.555781], [5.067326, -0.229431, 6.013568], [3.439174, 2.606069, 6.013568], [0.0, 0.0, -0.0], [2.8355, 2.8355, -0.0], [0.0, 0.0, 4.009045], [2.8355, 2.8355, 4.009045], [2.89674, -0.261351, 2.004523], [-0.06124, 2.574149, 2.004523], [2.77426, 0.261351, 6.013568], [0.06124, 3.096851, 6.013568]]}}, {"material": "Ba₀.₅Sr₀.₅Sn₀.₇₅Ge₀.₂₅O₃", "is_an_ordered_model_of_an_alloy": true, "strains_along_the_cell_vectors_in_the_plane_percent": [-0.54, -0.54], "principal_strains_in_the_plane_percent": [-0.54, -0.54], "strain_along_the_growth_percent": 0.86, "mean_bonds_A": {"Sn–O": 2.053, "Ge–O": 1.931}, "mean_B_O_B_angles_degrees": {"in the plane": 169.5, "across the plane": 179.8}, "electronic_permittivity_r2scan": 4.25, "share_of_exact_exchange": 0.236, "orbitals_of_the_edges_r2scan": {"valence": {"O 2p": 0.999}, "conduction": {"O 2s": 0.236, "O 2p": 0.125, "Sn 5s": 0.461, "Ge 4s": 0.135, "Ba 6s": 0.021, "Sr 5s": 0.015}}, "gap_eV": {"r²SCAN": 1.748, "HSE06": 2.695, "dielectric-dependent hybrid": 3.273, "that hybrid with spin–orbit coupling": 3.276}, "structure_before_relaxing_A": {"symbols": ["O", "O", "O", "O", "O", "O", "O", "O", "O", "O", "O", "O", "Sn", "Sn", "Sn", "Ge", "Ba", "Sr", "Ba", "Sr"], "cell": [[5.671, 0.0, 0.0], [0.0, 5.671, 0.0], [0.0, 0.0, 8.09042]], "positions": [[1.275975, 1.559525, -0.202257], [4.111475, 1.275975, 0.202257], [1.559525, 4.395025, -0.202257], [4.395025, 4.111475, 0.202257], [0.283555, 0.0, 2.022605], [2.551945, 2.8355, 2.022605], [1.275975, 1.559525, 4.247467], [4.111475, 1.275975, 3.842953], [1.559525, 4.395025, 4.247467], [4.395025, 4.111475, 3.842953], [-0.283555, 0.0, 6.067815], [3.119055, 2.8355, 6.067815], [0.0, 0.0, 0.0], [2.8355, 2.8355, 0.0], [0.0, 0.0, 4.04521], [2.8355, 2.8355, 4.04521], [2.8355, 0.0, 2.022605], [0.0, 2.8355, 2.022605], [2.8355, 0.0, 6.067815], [0.0, 2.8355, 6.067815]]}, "structure_after_relaxing_A": {"symbols": ["O", "O", "O", "O", "O", "O", "O", "O", "O", "O", "O", "O", "Sn", "Sn", "Sn", "Ge", "Ba", "Sr", "Ba", "Sr"], "cell": [[5.671, 0.0, 0.0], [0.0, 5.671, 0.0], [0.000442, -8.7e-05, 8.13302]], "positions": [[1.181046, 1.661032, 8.130768], [4.056141, 1.227046, -0.001405], [1.6153, 4.443867, 8.134425], [4.490396, 4.009881, 0.002252], [0.000405, 0.003632, 2.051268], [2.835344, 2.833422, 2.137481], [1.483213, 1.459172, 4.068381], [4.276463, 1.544106, 4.068046], [1.394979, 4.126807, 4.064974], [4.188229, 4.211741, 4.064639], [5.671037, -0.003719, 6.081752], [2.836097, 2.837491, 5.995539], [0.0, 0.0, -0.0], [2.8355, 2.8355, -0.0], [0.000221, -4.3e-05, 4.06651], [2.835721, 2.835457, 4.06651], [2.835925, -0.000539, 2.100924], [6.9e-05, 2.834981, 2.119506], [2.835517, 0.000452, 6.032096], [0.000373, 2.835932, 6.013514]]}}], "superlattice": {"thicknesses_A": {"Ba₀.₅Sr₀.₅Sn₀.₇₅Ge₀.₂₅O₃": 22.4, "CaZrO₃": 26.1}, "atoms_held": [1, 3, 6, 8, 11, 14, 17, 20, 23, 26, 29, 31, 34, 36, 39, 42, 45, 48, 51, 53, 56, 59, 63, 66, 70, 73, 76, 79, 82, 85, 89, 92, 95, 98, 102, 105, 108, 111, 115, 118], "structure_before_relaxing_A": {"symbols": ["O", "O", "O", "O", "O", "O", "O", "O", "O", "O", "O", "O", "O", "O", "O", "O", "O", "O", "O", "O", "O", "O", "O", "O", "O", "O", "O", "O", "O", "O", "O", "O", "O", "Sn", "Sn", "Sn", "Sn", "Sn", "Sn", "Sn", "Sn", "Ge", "Ge", "Ge", "Ba", "Ba", "Ba", "Sr", "Sr", "Sr", "Ba", "Ba", "Sr", "Sr", "Sr", "O", "O", "O", "O", "O", "O", "O", "O", "O", "O", "O", "O", "O", "O", "O", "O", "O", "O", "O", "O", "O", "O", "O", "O", "O", "O", "O", "O", "O", "O", "O", "O", "O", "O", "O", "O", "O", "O", "O", "Zr", "Zr", "Zr", "Zr", "Zr", "Zr", "Zr", "Zr", "Zr", "Zr", "Zr", "Zr", "Zr", "Ca", "Ca", "Ca", "Ca", "Ca", "Ca", "Ca", "Ca", "Ca", "Ca", "Ca", "Ca", "Ca"], "cell": [[5.671, 0.0, 0.0], [0.0, 5.671, 0.0], [0.001216, -0.000239, 48.424601]], "positions": [[1.18182, 1.66088, 48.422349], [1.181046, 1.661032, 8.130768], [1.181488, 1.660945, 16.263788], [4.056583, 1.226959, 8.131615], [4.057025, 1.226872, 16.264635], [1.614858, 4.443954, 0.001405], [1.6153, 4.443867, 8.134425], [1.615742, 4.44378, 16.267445], [4.490838, 4.009794, 8.135272], [4.49128, 4.009707, 16.268292], [0.000405, 0.003632, 2.051268], [0.000847, 0.003545, 10.184288], [0.001289, 0.003458, 18.317308], [2.835344, 2.833422, 2.137481], [2.835786, 2.833335, 10.270501], [2.836228, 2.833248, 18.403521], [1.483213, 1.459172, 4.068381], [1.483655, 1.459085, 12.201401], [1.484097, 1.458998, 20.334421], [4.276463, 1.544106, 4.068046], [4.276905, 1.544019, 12.201066], [4.277347, 1.543932, 20.334086], [1.394979, 4.126807, 4.064974], [1.395421, 4.12672, 12.197994], [1.395863, 4.126633, 20.331014], [4.188229, 4.211741, 4.064639], [4.188671, 4.211654, 12.197659], [4.189113, 4.211567, 20.330679], [5.671037, 5.667281, 6.081752], [0.000479, 5.667194, 14.214772], [2.836097, 2.837491, 5.995539], [2.836539, 2.837404, 14.128559], [2.836981, 2.837317, 22.261579], [0.0, -0.0, 0.0], [0.000442, 5.670913, 8.13302], [0.000884, 5.670826, 16.26604], [2.835942, 2.835413, 8.13302], [2.836384, 2.835326, 16.26604], [0.000221, 5.670957, 4.06651], [0.000663, 5.67087, 12.19953], [0.001105, 5.670783, 20.33255], [2.835721, 2.835457, 4.06651], [2.836163, 2.83537, 12.19953], [2.836605, 2.835283, 20.33255], [2.835925, 5.670461, 2.100924], [2.836367, 5.670374, 10.233944], [2.836809, 5.670287, 18.366964], [6.9e-05, 2.834981, 2.119506], [0.000511, 2.834894, 10.252526], [0.000953, 2.834807, 18.385546], [2.835517, 0.000452, 6.032096], [2.835959, 0.000365, 14.165116], [0.000373, 2.835932, 6.013514], [0.000815, 2.835845, 14.146534], [0.001257, 2.835758, 22.279554], [1.129364, 1.705561, 23.917063], [1.129364, 1.705561, 31.935154], [1.129364, 1.705561, 39.953245], [3.964864, 1.129461, 24.823593], [3.964864, 1.129461, 32.841684], [3.964864, 1.129461, 40.859775], [3.963648, 1.1297, 0.453265], [1.708568, 4.541061, 23.917063], [1.708567, 4.541061, 31.935154], [1.708567, 4.541061, 39.953245], [4.544068, 3.964961, 24.823593], [4.544067, 3.964961, 32.841684], [4.544068, 3.964961, 40.859775], [4.542852, 3.9652, 0.453265], [0.60489, 0.229192, 26.374851], [0.60489, 0.229192, 34.392942], [0.60489, 0.229192, 42.411033], [2.233041, 3.064692, 26.374851], [2.233041, 3.064692, 34.392942], [2.233041, 3.064692, 42.411033], [1.129364, 1.705561, 28.832638], [1.129364, 1.705561, 36.850729], [1.129364, 1.705561, 44.86882], [3.964863, 1.129461, 27.926109], [3.964863, 1.129461, 35.9442], [3.964863, 1.129461, 43.962291], [1.708567, 4.541061, 28.832638], [1.708568, 4.541061, 36.850729], [1.708567, 4.541061, 44.86882], [4.544068, 3.964961, 27.926109], [4.544068, 3.964961, 35.9442], [4.544068, 3.964961, 43.962291], [5.068542, 5.44133, 22.365805], [5.068542, 5.44133, 30.383896], [5.068542, 5.44133, 38.401987], [5.068542, 5.44133, 46.420078], [3.440389, 2.60583, 30.383896], [3.44039, 2.60583, 38.401987], [3.44039, 2.60583, 46.420078], [0.001216, 5.670761, 24.370328], [0.001216, 5.670761, 32.388419], [0.001216, 5.670761, 40.40651], [2.836716, 2.835261, 24.370328], [2.836716, 2.835261, 32.388419], [2.836716, 2.835261, 40.40651], [2.8355, 2.8355, 0.0], [0.001216, 5.670761, 28.379373], [0.001216, 5.670761, 36.397464], [0.001216, 5.670761, 44.415555], [2.836715, 2.835261, 28.379373], [2.836715, 2.835261, 36.397464], [2.836716, 2.835261, 44.415555], [2.897955, 5.40941, 26.374851], [2.897955, 5.40941, 34.392942], [2.897955, 5.40941, 42.411033], [5.610976, 2.57391, 26.374851], [5.610976, 2.57391, 34.392942], [5.610976, 2.57391, 42.411033], [2.775475, 0.261112, 22.365805], [2.775476, 0.261112, 30.383896], [2.775476, 0.261112, 38.401987], [2.775476, 0.261112, 46.420078], [0.062456, 3.096612, 30.383896], [0.062456, 3.096612, 38.401987], [0.062456, 3.096612, 46.420078]]}, "structure_after_relaxing_A": {"symbols": ["O", "O", "O", "O", "O", "O", "O", "O", "O", "O", "O", "O", "O", "O", "O", "O", "O", "O", "O", "O", "O", "O", "O", "O", "O", "O", "O", "O", "O", "O", "O", "O", "O", "Sn", "Sn", "Sn", "Sn", "Sn", "Sn", "Sn", "Sn", "Ge", "Ge", "Ge", "Ba", "Ba", "Ba", "Sr", "Sr", "Sr", "Ba", "Ba", "Sr", "Sr", "Sr", "O", "O", "O", "O", "O", "O", "O", "O", "O", "O", "O", "O", "O", "O", "O", "O", "O", "O", "O", "O", "O", "O", "O", "O", "O", "O", "O", "O", "O", "O", "O", "O", "O", "O", "O", "O", "O", "O", "O", "Zr", "Zr", "Zr", "Zr", "Zr", "Zr", "Zr", "Zr", "Zr", "Zr", "Zr", "Zr", "Zr", "Ca", "Ca", "Ca", "Ca", "Ca", "Ca", "Ca", "Ca", "Ca", "Ca", "Ca", "Ca", "Ca"], "cell": [[5.671, 0.0, 0.0], [0.0, 5.671, 0.0], [0.001216, -0.000239, 48.424601]], "positions": [[1.162444, 1.662836, 48.138235], [1.181046, 1.661032, 8.130768], [1.169703, 1.653727, 16.225902], [4.056583, 1.226959, 8.131615], [4.065067, 1.237936, 16.32983], [1.672076, 4.520725, -0.329102], [1.6153, 4.443867, 8.134425], [1.605244, 4.434419, 16.215781], [4.490838, 4.009794, 8.135272], [4.46732, 4.013428, 16.318759], [0.155587, 0.078226, 2.040526], [0.000847, 0.003545, 10.184288], [0.108233, -0.050999, 18.334244], [2.67272, 2.81468, 2.159219], [2.835786, 2.833335, 10.270501], [2.628628, 2.837686, 18.429293], [1.469199, 1.452716, 4.16405], [1.483655, 1.459085, 12.201401], [1.515196, 1.409543, 20.528297], [4.250589, 1.510569, 4.018184], [4.276905, 1.544019, 12.201066], [4.274111, 1.515744, 20.147362], [1.39214, 4.117558, 4.134964], [1.395421, 4.12672, 12.197994], [1.490793, 4.194894, 20.572747], [4.20464, 4.17989, 3.996827], [4.188671, 4.211654, 12.197659], [4.203673, 4.183938, 20.231212], [5.631182, 5.65521, 6.08143], [0.000479, 5.667194, 14.214772], [2.910017, 2.837942, 5.99837], [2.836539, 2.837404, 14.128559], [3.102425, 2.678002, 22.22594], [-0.017084, 0.004962, -0.052983], [0.000442, 5.670913, 8.13302], [0.001316, 5.662082, 16.276561], [2.835942, 2.835413, 8.13302], [2.814762, 2.828253, 16.275279], [0.007056, 5.654687, 4.060344], [0.000663, 5.67087, 12.19953], [-0.003111, 5.662926, 20.360958], [2.810331, 2.814994, 4.075668], [2.836163, 2.83537, 12.19953], [2.87075, 2.821756, 20.357615], [2.845904, 5.631679, 2.119422], [2.836367, 5.670374, 10.233944], [2.83425, 5.647791, 18.385504], [0.011343, 2.774384, 2.195798], [0.000511, 2.834894, 10.252526], [-0.001872, 2.823384, 18.355326], [2.837841, -0.011239, 6.036197], [2.835959, 0.000365, 14.165116], [-0.026089, 2.823629, 6.025638], [0.000815, 2.835845, 14.146534], [-0.015486, 2.872423, 22.20422], [1.056912, 1.804433, 24.112021], [1.129364, 1.705561, 31.935154], [1.135817, 1.704949, 39.941525], [3.992343, 1.173008, 24.721485], [3.964864, 1.129461, 32.841684], [3.974197, 1.144243, 40.87112], [3.986112, 1.12502, 0.141596], [1.822655, 4.665098, 23.923057], [1.708567, 4.541061, 31.935154], [1.702711, 4.539957, 39.943776], [4.559974, 3.983623, 24.708818], [4.544067, 3.964961, 32.841684], [4.53806, 3.978672, 40.86418], [4.594728, 3.951199, 0.271037], [0.607605, 0.196568, 26.370331], [0.60489, 0.229192, 34.392942], [0.622962, 0.251449, 42.404815], [2.266389, 3.09946, 26.342526], [2.233041, 3.064692, 34.392942], [2.218709, 3.075172, 42.404971], [1.148843, 1.694365, 28.815042], [1.129364, 1.705561, 36.850729], [1.107263, 1.755352, 44.884533], [3.971611, 1.132308, 27.88698], [3.964863, 1.129461, 35.9442], [3.981997, 1.163652, 43.983543], [1.697626, 4.523963, 28.842283], [1.708568, 4.541061, 36.850729], [1.766626, 4.60994, 44.834469], [4.556203, 3.963825, 27.898502], [4.544068, 3.964961, 35.9442], [4.539676, 4.000297, 43.952814], [5.259132, 5.668533, 22.32544], [5.065328, 5.445179, 30.377657], [5.068542, 5.44133, 38.401987], [5.143626, 5.443591, 46.399344], [3.444392, 2.607853, 30.372508], [3.44039, 2.60583, 38.401987], [3.366989, 2.682199, 46.414521], [0.068196, 5.656789, 24.382265], [0.001216, 5.670761, 32.388419], [0.004758, 5.677882, 40.402684], [2.802438, 2.833982, 24.336161], [2.836716, 2.835261, 32.388419], [2.834577, 2.842216, 40.403119], [2.894106, 2.852825, -0.002811], [0.000149, 5.672867, 28.376442], [0.001216, 5.670761, 36.397464], [0.033541, 5.678565, 44.398251], [2.850969, 2.846445, 28.361088], [2.836715, 2.835261, 36.397464], [2.818486, 2.853846, 44.398996], [2.922437, 5.431527, 26.296098], [2.897955, 5.40941, 34.392942], [2.918022, 5.420103, 42.43197], [5.625087, 2.576283, 26.303191], [5.610976, 2.57391, 34.392942], [5.594234, 2.583223, 42.416098], [2.878687, 0.096409, 22.157503], [2.767964, 0.263997, 30.373375], [2.775476, 0.261112, 38.401987], [2.825809, 0.26472, 46.45048], [0.07657, 3.095694, 30.365677], [0.062456, 3.096612, 38.401987], [0.027993, 3.070911, 46.50357]]}}, "run_times": ["r²SCAN relaxation of a strained layer in the DFT code, 4 runs (20 atoms): 23 to 214 s each on 16 vCPUs (AMD EPYC, Intel Xeon).", "r²SCAN bands and permittivity of a strained layer in the DFT code, 2 runs (20 atoms): 131 to 223 s each on 16 vCPUs (Intel Xeon).", "r²SCAN, HSE06, dielectric-dependent hybrid and spin–orbit levels of a strained layer in the DFT code, 2 runs (20 atoms): 105 to 223 s each on 16 vCPUs (AMD EPYC, Intel Xeon).", "r²SCAN relaxation of the superlattice (120 atoms): 279 s on 16 vCPUs (AMD EPYC)."]}